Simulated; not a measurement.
{"title": "SiH₄(g) → SiH₃* + H*, at the two atoms of one dimer (bare Si and bare Si) on Si(001)-2×1, with one Ge atom just under the site", "sort": "dissociative adsorption", "process": "epitaxy on Si from the vapour, or its doping, pretreatment or contamination", "equation": "SiH₄(g) → SiH₃* + H*", "surface": "Si(001)-2×1, with one Ge atom just under the site: rows of dimers, eight to a cell. It is clean. The site is the two atoms of one dimer (Si and Si), which are bare. In the equation, * marks a group on the surface.", "molecules": ["silane"], "series": [{"series": "dissociative adsorption, as a guest atom changes (reaction: SiH₄(g) → SiH₃* + H*; crystal: Si; face: (001)-2×1; cover of the other sites: none; at the two atoms of one dimer (bare Si and bare Si))", "what_changes": "a guest atom", "here": "with one Ge atom just under the site"}, {"series": "dissociative adsorption, as the reaction changes (crystal: Si; face: (001)-2×1; cover of the other sites: none; a guest atom: with one Ge atom just under the site; at the two atoms of one dimer (bare Si and bare Si))", "what_changes": "the reaction", "here": "SiH₄(g) → SiH₃* + H*"}], "method": {"slab": "The slab has 7 atomic layers, and was built at the bulk's r²SCAN+rVV10 lattice constants. Its lowest two layers are held, as is the underside's ending of H. The top's reconstruction and cover were chosen, and weren't tested against others. For this record DFT relaxed all but the 64 held atoms of the slab's 144 (GeSi₁₁₁H₃₂), in a periodic cell of 15.37 by 15.37 Å at 90° (2.36 nm²) that is 25 Å high.", "dft": "Plane-wave PAW DFT in our DFT code, with a cutoff of 510 eV (around which the plane waves fade out), the single k-point (0.25, 0.25), Gaussian smearing of 0.02 eV and a dipole correction. Each gas is one molecule in a box, at the same cutoff. Structures were converged on r²SCAN+rVV10's own forces, to 0.03 eV/Å unless a doubt says otherwise, by our optimiser, in which a learned potential only chooses the next point. Each energy is then a single point with a search for lower electronic states, magnetic ones included. The values in HSE06-D3(BJ), rev-vdW-DF2 and RPBE are such single points on r²SCAN+rVV10's structures, and not those methods' own minima or saddles. RPBE has no dispersion term, so can put a state that dispersion binds, as it does a large adsorbed molecule, far too high.", "search": "Paths were searched with the potential PET-MAD (PET-MAD-S 1.6, learned from r²SCAN without spin), with D3(BJ) added. From 2 choices of reacting atoms it relaxed 200 poses with the bonds half made, tried to climb from 16 of them to saddles, and drove the bonds from 20 other starts, and found 14 paths, repeats included. Some of those tries were on this slab with its other bare atoms of group IV capped by H, since the potential can let them catch the fragments. A saddle from there was only a first guess on the bare slab. One of the lowest paths was then tried in DFT. Each saddle has a negative curvature in DFT, and was followed down on both sides. A lower path, or another reaction altogether, may exist. Any barrier between the gas and the path's start wasn't searched for in DFT.", "zero_point_terms": "They are harmonic, from the vibrations of 11 atoms at and around the reacting bonds, with all the others held. Each is for r²SCAN+rVV10's own states, and needn't suit a method whose value is between others.", "warnings": "The optimiser's points go through the program's interface for dynamics, which can warn of a trajectory's energy whenever the search jumps to an unrelated structure. A real change of electronic state at a given structure shows against its single point, and is then listed as a doubt."}, "known_errors": ["This sort of step missed our check against measurements. Against 3 measured activation energies of hydrides' and HCl's sticking on Si(001) and Ge(001), with zero-point terms added and the lowest of our mechanisms for each, r²SCAN+rVV10 was off by 0.33 eV on average (98% of their mean size), and too low in each. On the same structures the error was 0.26 eV (77%) in HSE06-D3(BJ), 0.21 eV (62%) in rev-vdW-DF2, 0.19 eV (57%) in RPBE. An apparent activation energy of sticking is only a rough measure of the saddle's energy from the gas.", "In 94 random steps of this kind, a second search with two to four times the tries found a path more than 0.1 eV lower, or one with no barrier, in 6, where barriers averaged 1.0 eV. Six slower ones hadn't ended, and neither search can find a mechanism that wasn't among its routes.", "On our structures, mostly of non-metals, VASP's single points repeated 133 of r²SCAN+rVV10's barriers to 0.008 eV on average (1% of their mean size), and 159 reaction energies to 0.012 eV (1%). A finer k-mesh moved such values by under 0.01 eV on average (under 1%), and by 0.17 eV at most.", "Energies are electronic ones, extrapolated to no smearing, with no zero-point, thermal or entropy terms and no spin–orbit coupling. They hold for this slab and coverage, and the slab's size wasn't varied for this case."], "reacting_bonds": {"site_and_mechanism": "SiH₃ goes to a surface Si atom and H to the other", "bonds_to_form": ["Si145–Si11", "H146–Si12"], "bonds_to_break": ["Si145–H146"]}, "outcome": "One saddle was found on the path.", "values": [{"quantity": "barrier", "definition": "The energy of the saddle less that of the path's start.", "eV": {"r²SCAN+rVV10": 0.23, "HSE06-D3(BJ)": 0.26, "rev-vdW-DF2": 0.31, "RPBE": 0.29}, "agreement": "The slab's 3 methods with dispersion span 0.08 eV, or 35% of r²SCAN+rVV10's value.", "zero_point_term_to_add_eV": {"r²SCAN+rVV10": -0.02}}, {"quantity": "saddle's energy from the gas", "definition": "The energy of the saddle less that of the reactants apart. It's negative where the saddle lies below the gas's level.", "eV": {"r²SCAN+rVV10": -0.19, "HSE06-D3(BJ)": -0.25, "rev-vdW-DF2": -0.06, "RPBE": 0.29}, "agreement": "The slab's 3 methods with dispersion agree on the sign, and span 0.19 eV, or 100% of r²SCAN+rVV10's value. RPBE, without dispersion, has the opposite sign to r²SCAN+rVV10.", "zero_point_term_to_add_eV": {"r²SCAN+rVV10": 0.02}}, {"quantity": "reverse barrier", "definition": "The energy of the saddle less that of the path's end.", "eV": {"r²SCAN+rVV10": 2.1, "HSE06-D3(BJ)": 2.09, "rev-vdW-DF2": 1.98, "RPBE": 1.98}, "agreement": "The slab's 3 methods with dispersion span 0.12 eV, or 6% of r²SCAN+rVV10's value.", "zero_point_term_to_add_eV": {"r²SCAN+rVV10": -0.04}}, {"quantity": "adsorption energy", "definition": "The energy of the path's start less that of the reactants apart. It's negative where the gas binds, before it reacts. Only places near the reacting sites were searched.", "eV": {"r²SCAN+rVV10": -0.42, "HSE06-D3(BJ)": -0.51, "rev-vdW-DF2": -0.37, "RPBE": 0.0}, "agreement": "The slab's 3 methods with dispersion agree on the sign, and span 0.14 eV, or 33% of r²SCAN+rVV10's value.", "zero_point_term_to_add_eV": {"r²SCAN+rVV10": 0.04}}, {"quantity": "reaction energy", "definition": "The energy of the path's end less that of the reactants apart. It's negative where the step releases energy. The product is the minimum in which this path ends, and may not be the lowest.", "eV": {"r²SCAN+rVV10": -2.29, "HSE06-D3(BJ)": -2.34, "rev-vdW-DF2": -2.04, "RPBE": -1.69}, "agreement": "The slab's 3 methods with dispersion agree on the sign, and span 0.30 eV, or 13% of r²SCAN+rVV10's value. RPBE, without dispersion, has the same sign as r²SCAN+rVV10.", "zero_point_term_to_add_eV": {"r²SCAN+rVV10": 0.06}}], "rate_constants": {"about": "log₁₀ of rates in s⁻¹ over one saddle at one site, by harmonic transition-state theory. Each takes its method's energies, and r²SCAN+rVV10's quantum vibrations of the atoms that the zero-point terms cover, with those under 50 cm⁻¹ raised to that. The spread is that of the methods with dispersion. It isn't the whole error, since tunnelling, other paths, anharmonic motion and the other atoms' entropy are left out. None is given where a barrier is too low for the theory, or from a molecule that the method binds by under 3kT. They haven't been checked against measurements, and aren't rates of growth or etching.", "tables": [{"of": "From the gas over the saddle. It's for a free site and an ideal gas at 1 Torr, and holds while adsorbed molecules mostly desorb again. None is given where they would mostly fill the site.", "rates": [{"celsius": 400, "log10_per_second": {"r²SCAN+rVV10": 3.8, "HSE06-D3(BJ)": 4.2, "rev-vdW-DF2": 2.8, "RPBE": 0.2}, "spread_in_decades": 1.4}, {"celsius": 600, "log10_per_second": {"r²SCAN+rVV10": 3.6, "HSE06-D3(BJ)": 4.0, "rev-vdW-DF2": 2.9, "RPBE": 0.9}, "spread_in_decades": 1.1}, {"celsius": 800, "log10_per_second": {"r²SCAN+rVV10": 3.6, "HSE06-D3(BJ)": 3.9, "rev-vdW-DF2": 3.0, "RPBE": 1.3}, "spread_in_decades": 0.9}, {"celsius": 1000, "log10_per_second": {"r²SCAN+rVV10": 3.6, "HSE06-D3(BJ)": 3.8, "rev-vdW-DF2": 3.1, "RPBE": 1.7}, "spread_in_decades": 0.7}]}, {"of": "From the path's start over the saddle. The molecule can desorb instead, so this doesn't rank gases by how readily they react.", "rates": [{"celsius": 400, "log10_per_second": {"r²SCAN+rVV10": 10.4, "HSE06-D3(BJ)": 10.1, "rev-vdW-DF2": 9.8, "RPBE": null}, "spread_in_decades": 0.6}, {"celsius": 600, "log10_per_second": {"r²SCAN+rVV10": 10.8, "HSE06-D3(BJ)": 10.6, "rev-vdW-DF2": 10.3, "RPBE": null}, "spread_in_decades": 0.5}, {"celsius": 800, "log10_per_second": {"r²SCAN+rVV10": 11.0, "HSE06-D3(BJ)": 10.8, "rev-vdW-DF2": 10.6, "RPBE": null}, "spread_in_decades": 0.4}, {"celsius": 1000, "log10_per_second": {"r²SCAN+rVV10": 11.1, "HSE06-D3(BJ)": 11.0, "rev-vdW-DF2": null, "RPBE": null}}]}, {"of": "Backwards from the path's end over the saddle.", "rates": [{"celsius": 400, "log10_per_second": {"r²SCAN+rVV10": -2.9, "HSE06-D3(BJ)": -2.8, "rev-vdW-DF2": -2.0, "RPBE": -2.0}, "spread_in_decades": 0.9}, {"celsius": 600, "log10_per_second": {"r²SCAN+rVV10": 0.7, "HSE06-D3(BJ)": 0.8, "rev-vdW-DF2": 1.4, "RPBE": 1.4}, "spread_in_decades": 0.7}, {"celsius": 800, "log10_per_second": {"r²SCAN+rVV10": 2.9, "HSE06-D3(BJ)": 3.0, "rev-vdW-DF2": 3.5, "RPBE": 3.5}, "spread_in_decades": 0.6}, {"celsius": 1000, "log10_per_second": {"r²SCAN+rVV10": 4.5, "HSE06-D3(BJ)": 4.5, "rev-vdW-DF2": 4.9, "RPBE": 4.9}, "spread_in_decades": 0.4}]}]}, "notes": ["HSE06-D3(BJ)'s values are less sure, since the program warned of the surface before the step, the path's start, the saddle and the path's end (dispersion reference change)."], "states": {"about": "All of these are r²SCAN+rVV10's, unless a key names another method. An atom's number is its place in the cell, and a bonded neighbour is any atom within about 1.3 times the sum of the covalent radii, which at a saddle can be a mere contact. Energies count from the surface before the step, with any arriving gas far away. An imaginary wavenumber is from DFT's curvature along a direction that the optimiser's model gave, so its size is a lower limit. Stiff vibrations are the harmonic ones above 1300 cm⁻¹, of the atoms around the reacting bonds alone. Bader's charges are left out where their basins were doubtful, and on a slab with covalent bonds between like atoms, where their signs can mislead. Löwdin's are on another scale, and are too positive by the electrons that their orbitals miss, as their mean shows. A slab's gap and edges are those of the whole thin slab at its k-points, surface states and underside included, so they aren't the material's own. Those points omit Γ, so they can overstate even the slab's gap, and serve only to compare states. Where a molecule has no bound empty level, its LUMO is a state of its box. The dipole is the whole cell's, and is positive where its positive end is on top.", "in_order": [{"state": "the surface before the step", "is": "a minimum", "bonded_neighbours_Å": {"Si11": "Si12 2.34, Si27 2.39, Ge23 2.44", "Si12": "Si28 2.33, Si24 2.34, Si11 2.34"}, "loewdin_charges_e": {"Si11": -0.09, "Si12": 0.24, "mean of all atoms": 0.04}, "gap_eV": {"r²SCAN+rVV10": 0.59, "HSE06-D3(BJ)": 0.97}, "band_edges_from_the_vacuum_eV": {"r²SCAN+rVV10": {"highest_filled": -5.35, "lowest_empty": -4.76}, "HSE06-D3(BJ)": {"highest_filled": -5.51, "lowest_empty": -4.54}}, "dipole_e_Å": -0.33}, {"state": "the arriving gas", "is": "a molecule of SiH₄", "lengths_Å": {"Si145–H146": 1.48}, "stiff_vibrations_per_cm": [2237, 2242, 2243, 2244], "bonded_neighbours_Å": {"Si145": "H148 1.48, H147 1.48, H146 1.48, H149 1.48", "H146": "Si145 1.48"}, "loewdin_charges_e": {"Si145": 0.56, "H146": -0.08, "mean of all atoms": 0.05}, "homo_lumo_gap_eV": {"r²SCAN+rVV10": 8.81, "HSE06-D3(BJ)": 9.0}}, {"state": "the path's start", "is": "a minimum", "energy_eV": -0.42, "lengths_Å": {"Si145–Si11": 3.63, "H146–Si12": 1.78, "Si145–H146": 1.55}, "stiff_vibrations_per_cm": [1860, 2235, 2279, 2296], "bonded_neighbours_Å": {"Si11": "Si27 2.40, Si12 2.40, Ge23 2.45", "Si12": "H146 1.78, Si28 2.35, Si24 2.35, Si11 2.40", "Si145": "H149 1.47, H147 1.47, H148 1.48, H146 1.55", "H146": "Si145 1.55, Si12 1.78"}, "loewdin_charges_e": {"Si11": -0.15, "Si12": 0.24, "Si145": 0.67, "H146": -0.08, "mean of all atoms": 0.04}, "gap_eV": {"r²SCAN+rVV10": 0.63, "HSE06-D3(BJ)": 1.01}, "dipole_e_Å": 0.07}, {"state": "the saddle", "is": "a saddle", "energy_eV": -0.19, "lengths_Å": {"Si145–Si11": 2.79, "H146–Si12": 1.6, "Si145–H146": 1.72}, "angles_deg": {"H146–Si145–Si11": 81, "Si145–H146–Si12": 116}, "imaginary_wavenumber_per_cm": 170, "stiff_vibrations_per_cm": [1713, 2136, 2213, 2252], "bonded_neighbours_Å": {"Si11": "Si27 2.37, Si12 2.39, Si145 2.79, Ge23 2.42", "Si12": "H146 1.60, Si28 2.36, Si24 2.36, Si11 2.39, Si145 2.83", "Si145": "H149 1.48, H147 1.48, H148 1.50, H146 1.72, Si11 2.79, Si12 2.83", "H146": "Si12 1.60, Si145 1.72"}, "loewdin_charges_e": {"Si11": -0.13, "Si12": 0.21, "Si145": 0.63, "H146": -0.05, "mean of all atoms": 0.04}, "gap_eV": {"r²SCAN+rVV10": 0.63, "HSE06-D3(BJ)": 1.0}, "dipole_e_Å": -0.11}, {"state": "the path's end", "is": "a minimum", "energy_eV": -2.29, "lengths_Å": {"Si145–Si11": 2.34, "H146–Si12": 1.49, "Si145–H146": 4.03}, "stiff_vibrations_per_cm": [2158, 2189, 2209, 2217], "bonded_neighbours_Å": {"Si11": "Si145 2.34, Si27 2.36, Si12 2.40, Ge23 2.40", "Si12": "H146 1.49, Si28 2.36, Si24 2.37, Si11 2.40", "Si145": "H148 1.49, H149 1.49, H147 1.49, Si11 2.34", "H146": "Si12 1.49"}, "loewdin_charges_e": {"Si11": 0.06, "Si12": 0.16, "Si145": 0.42, "H146": -0.04, "mean of all atoms": 0.04}, "gap_eV": {"r²SCAN+rVV10": 0.65, "HSE06-D3(BJ)": 1.03}, "dipole_e_Å": -0.23}]}, "structures": {"about": "Positions in Å of the reacting groups and the atoms that hold them, with the vacuum along +z. The slab is periodic in its plane, so two bonded atoms may be printed a cell apart. The minima and saddles are r²SCAN+rVV10's.", "the path's start": "Si11 8.31 7.73 15.35; Si12 10.62 7.70 14.67; Ge23 7.77 5.88 13.85; Si24 11.41 5.67 13.78; Si27 7.81 9.50 13.81; Si28 11.42 9.72 13.77; Si145 11.12 7.69 17.66; H146 11.57 7.71 16.18; H147 10.34 6.45 17.86; H148 12.43 7.67 18.35; H149 10.36 8.93 17.89", "the saddle": "Si11 8.36 7.73 15.21; Si12 10.71 7.70 14.73; Ge23 7.77 5.84 13.82; Si24 11.41 5.66 13.78; Si27 7.80 9.55 13.79; Si28 11.42 9.73 13.77; Si145 10.01 7.61 17.47; H146 11.22 7.70 16.25; H147 9.32 6.32 17.70; H148 11.25 7.54 18.29; H149 9.35 8.87 17.87", "the path's end": "Si11 8.48 7.72 15.04; Si12 10.88 7.69 14.98; Ge23 7.78 5.80 13.78; Si24 11.41 5.71 13.80; Si27 7.81 9.58 13.75; Si28 11.42 9.66 13.79; Si145 7.44 7.72 17.13; H146 11.40 7.69 16.38; H147 5.97 7.74 16.92; H148 7.81 6.50 17.89; H149 7.82 8.93 17.91"}, "run_times": ["relaxations with the learned potential PET-MAD and D3(BJ) (144 atoms): 29 s on 8 vCPUs (Intel Xeon).", "r²SCAN+rVV10 relaxation in our DFT code, with the learned potential PET-MAD choosing the steps, 5 runs (144 to 149 atoms): 48 to 123 s each on 16 vCPUs (AMD EPYC).", "r²SCAN+rVV10 single point in our DFT code, with a search for lower electronic states, 8 runs (144 to 149 atoms): 122 to 159 s each on 16 vCPUs (AMD EPYC).", "search for the step's paths with the learned potential PET-MAD and D3(BJ), 2 runs (149 to 163 atoms): 1,266 to 2,521 s each on 16 vCPUs (AMD EPYC, Intel Xeon).", "r²SCAN+rVV10 relaxation of a molecule in our DFT code, with the learned potential PET-MAD choosing the steps (5 atoms): 19 s on 8 vCPUs (AMD EPYC).", "r²SCAN+rVV10 single point of a molecule in our DFT code, with a search for lower electronic states (5 atoms): 20 s on 8 vCPUs (AMD EPYC).", "r²SCAN+rVV10 search for saddles and their ends in our DFT code, with the learned potential PET-MAD choosing the steps (149 atoms): 519 s on 16 vCPUs (AMD EPYC).", "rev-vdW-DF2 single point of a molecule in our DFT code, with a search for lower electronic states (5 atoms): 10 s on 8 vCPUs (AMD EPYC).", "RPBE single point of a molecule in our DFT code, with a search for lower electronic states (5 atoms): 6 s on 8 vCPUs (AMD EPYC).", "HSE06-D3(BJ) single point of a molecule in our DFT code, with a search for lower electronic states (5 atoms): 15 s on 8 vCPUs (AMD EPYC).", "rev-vdW-DF2 single point in our DFT code, with a search for lower electronic states (144 atoms): 57 s on 16 vCPUs (AMD EPYC).", "RPBE single point in our DFT code, with a search for lower electronic states (144 atoms): 42 s on 16 vCPUs (AMD EPYC).", "HSE06-D3(BJ) single point in our DFT code, with a search for lower electronic states (144 atoms): 24 s on one H200.", "rev-vdW-DF2 single points on 3 structures in our DFT code, with a search for lower electronic states (149 atoms): 238 s on 16 vCPUs (AMD EPYC).", "RPBE single points on 3 structures in our DFT code, with a search for lower electronic states (149 atoms): 134 s on 16 vCPUs (AMD EPYC).", "HSE06-D3(BJ) single points on 3 structures in our DFT code, with a search for lower electronic states (149 atoms): 60 s on one H200.", "r²SCAN+rVV10 force constants by finite differences in our DFT code, 4 runs (144 to 149 atoms): 420 to 618 s each on 16 vCPUs (AMD EPYC).", "r²SCAN+rVV10 force constants by finite differences in our DFT code (5 atoms): 48 s on 8 vCPUs (AMD EPYC)."]}